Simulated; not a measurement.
{"formula": "RuP4", "space_group": "P-1", "property": "the gap and the moments in a hybrid functional", "method": {"name": "a hybrid functional, starting from the crystal as relaxed in r²SCAN", "program": "dft", "settings": {"hybrid": "B3LYP"}, "run_in": "B3LYP", "as_run": ["The DFT code calculated the crystal as relaxed in r²SCAN, with no atom moved, in B3LYP, which has 20% exact exchange at every range, with parameters fitted to molecules."], "in_general": "Bands and any moments are made self-consistent in the hybrid from the ground state's magnetic order, with atoms held and without spin–orbit coupling. The less a crystal screens, the more exact exchange it needs. In our tests against 125 nonmagnetic solids' measured gaps, HSE06 was mostly nearer where PBE0 gave under 5 eV, which averaged 0.5 too wide. PBE0 was nearer above. Beyond 6.5 eV both fell short. The DFT code gives the levels and the moments, and our own scripts find the band edges among them."}, "notes": ["The DFT code calculated the crystal as relaxed in r²SCAN, with no atom moved, in B3LYP, which has 20% exact exchange at every range, with parameters fitted to molecules."], "structure": {"cell": {"a": 4.732, "b": 7.17, "c": 7.548, "alpha": 111.1, "beta": 90.37, "gamma": 100.52}, "sites": [["Ru", "1a", 0, 0, 0], ["Ru", "2i", 0.0587, 0.6265, 0.3291], ["P", "2i", 0.1787, 0.1616, 0.7849], ["P", "2i", 0.2059, 0.7042, 0.8759], ["P", "2i", 0.273, 0.4272, 0.4508], ["P", "2i", 0.3409, 0.914, 0.5625], ["P", "2i", 0.3912, 0.1691, 0.2316], ["P", "2i", 0.4016, 0.6317, 0.0993]], "relaxed_in": "r²SCAN", "starting_structure": "a measured one from the Crystallography Open Database"}, "values": {"band_gap_by_B3LYP_in_eV": 2.35}, "notes_on_the_results": {"notes": ["Band gap (B3LYP): 2.35 eV, indirect, from a point near k = (−0.23, 0.37, 0.23) to a point near k = (−0.18, 0.06, 0.36). At their nearest, the two edges' k-points lie 0.28 Å⁻¹ apart. The least direct gap is 2.56 eV, at a point near k = (−0.22, 0.3, 0.22). r²SCAN's own gap is 1.31 eV, and its least direct gap is 1.50 eV. Here k is in the reciprocal axes of the conventional cell."]}, "run_times": {"this_calculation": ["B3LYP single point with band energies (15 atoms, 72 k-points, bands at 12 k-points): 50 s on 16 vCPUs (Intel Xeon)."]}}